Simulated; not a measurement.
{"formula": "MgPd2Au6", "space_group": "P4_2/mnm", "property": "electric field gradients and quadrupole couplings", "method": {"name": "r²SCAN", "program": "our DFT code", "known_error": "These runs use's own PAW data, which differ from the ground state's."}, "notes": ["The gradients are for atoms at rest. Vzz is the tensor's principal value of largest size. A coupling is the size of eQVzz/h, for the isotope's tabulated quadrupole moment Q (Stone, IAEA, INDC(NDS)-0833, 2021). A site's number counts its element's sites in the structure's order.", "Spin–orbit coupling is left out, which can move the gradients at and beside Au. In our tests it moved some heavy elements' by next to nothing, and Bi's in Bi₂Se₃ by over half."], "caution": "Some of these results are doubtful; see the notes after them.", "values": {"sites": {"Mg": {"Vzz_1e21_V_per_m2": 0.31, "asymmetry": 0.64, "isotope": "25Mg", "quadrupole_coupling_size_MHz": 1.47, "highest_NQR_line_MHz": 0.414}, "Pd": {"Vzz_1e21_V_per_m2": -3.16, "asymmetry": 0.2, "isotope": "105Pd", "quadrupole_coupling_size_MHz": 50.5, "highest_NQR_line_MHz": 15.0}, "Au1": {"Vzz_1e21_V_per_m2": -7.15, "asymmetry": 0.79, "Vzz_axis": "at right angles to c", "isotope": "197Au", "quadrupole_coupling_size_MHz": 94.5, "highest_NQR_line_MHz": 51.9}, "Au2": {"Vzz_1e21_V_per_m2": 6.95, "asymmetry": 0.11, "Vzz_axis": "at right angles to c (along its bonds to Au and Mg)", "isotope": "197Au", "quadrupole_coupling_size_MHz": 91.9, "highest_NQR_line_MHz": 46.0}}}, "structure": {"cell": {"a": 8.63, "c": 4.04}, "sites": [["Mg", "2a", 0, 0, 0], ["Pd", "4f", 0.3381, 0.3381, 0], ["Au", "4g", 0.3349, 0.6651, 0], ["Au", "8i", -0.0003, 0.671, 0]], "relaxed_in": "r²SCAN", "starting_structure": "a guess, made by putting other elements into another crystal's structure, and relaxing or resizing it with learned potentials"}, "ground_state": {"method": "r²SCAN", "program": "our DFT code", "energy_above_hull_meV_per_atom": 4, "magnetic_order": "none"}, "notes_on_the_results": {"notes": ["At Au1, a coarser mesh of k-points changes the gradient by 6%.", "By Löwdin's projections in our DFT code, Au1's d orbitals hold 9.77 electrons, and dxy + dx²−y² − (dxz + dyz)/2 − dz² is +0.02, with z along the axis of Vzz; Au2's d orbitals hold 9.77 electrons, and dxy + dx²−y² − (dxz + dyz)/2 − dz² is −0.01, with z along the axis of Vzz. These counts move charge from anions to cations, so they compare only between sites with like neighbours, and to about 0.03 electron. A positive imbalance makes Vzz more positive, but uneven p orbitals, which aren't counted, often outweigh it.", "The gradient at Pd is what is left of large parts that cancel. In our repeats of gradients over 0.3 × 10²¹ V/m² that passed our other checks, our DFT code's and VASP's sizes differed by over a quarter at 3 of 36 sites of Pd.", "The gradient at Au1 and Au2 is less sure than the known error says. Those of linear gold(I) were 11 to 38% too small, and those of square-planar gold(III) up to 1.9 mm/s off, most of all where the measured one is near zero.", "At Mg and Pd, a coarser mesh of k-points may change the gradient by up to a quarter, or by 0.04 × 10²¹ V/m² where it is small."]}, "run_times": {"this_property": ["Our DFT code, r²SCAN single point with electric field gradients (18 atoms, 648 k-points): 3.6 min on 4 vCPUs (Intel Xeon).", "Our DFT code, r²SCAN single point with electric field gradients on a coarser k-mesh as a check (18 atoms, 300 k-points): 1.8 min on 4 vCPUs (Intel Xeon).", "Our DFT code, r²SCAN single point (18 atoms, 300 k-points): 39 s on 4 vCPUs (AMD EPYC).", "Together these used 24 vCPU-minutes."]}}